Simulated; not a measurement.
{"formula": "SnS", "space_group": "Cmc2_1", "property": "Raman spectrum", "method": {"name": "harmonic modes at Γ, from force constants by displacements in r²SCAN+rVV10, and Born charges and Raman tensors by perturbation theory in r²SCAN, with Placzek's formula for a powder's areas at 532 nm and 300 K, off resonance", "program": "The DFT code, with our own scripts for the modes, their symmetries and their areas", "known_error": "In our tests on 40 insulators, half of 110 measured Raman lines were met within 1.4%, and nine in ten within 7%; the line of largest area was the one that is measured strongest in 8 of 10 crystals (whose spectra we took from memory), and no efficiency was set against a measured one."}, "notes": ["Strongest means of largest area. Widths aren't calculated, and a narrow line may stand taller.", "Only a few kinds of bond are examined in naming a mode's motion, so it may also stretch others.", "Stability away from Γ wasn't calculated.", "The values leave out spin–orbit coupling.", "The remaining notes are on the crystal's structure and ground state.", "A real form can lie above another if it is made at high pressure or temperature. DFT can also misrank two forms, as r²SCAN puts rutile above anatase, and hcp Co above bcc."], "caution": "Some of these results are doubtful; see the notes after them.", "values": {"lines_allowed_by_symmetry": 9, "strongest_line_cm-1": 186, "strongest_line_percent_of_area": 32, "strongest_line_efficiency_1e-9_per_cm_per_sr": 21000, "total_efficiency_1e-9_per_cm_per_sr": 67000, "lines": [{"frequency_cm-1": 60, "symmetry": "A2", "area_percent_of_strongest": "<1", "kinetic_energy_and_motion": "Sn 96%"}, {"frequency_cm-1": 85, "symmetry": "B2", "area_percent_of_strongest": 27, "kinetic_energy_and_motion": "Sn 91%"}, {"frequency_cm-1": 86, "symmetry": "A1", "area_percent_of_strongest": 70, "kinetic_energy_and_motion": "Sn 79%, S 21%"}, {"frequency_cm-1": 164, "symmetry": "B1", "area_percent_of_strongest": 51, "kinetic_energy_and_motion": "S 79%, Sn 21%; stretches Sn–S"}, {"frequency_cm-1": 186, "symmetry": "A1", "area_percent_of_strongest": 100, "kinetic_energy_and_motion": "S 66%, Sn 34%"}, {"frequency_cm-1": 215, "symmetry": "B2", "area_percent_of_strongest": 16, "kinetic_energy_and_motion": "S 82%, Sn 18%"}, {"frequency_cm-1": 219, "symmetry": "A2", "area_percent_of_strongest": 3, "kinetic_energy_and_motion": "S 96%; stretches Sn–S"}, {"frequency_cm-1": 236, "symmetry": "A1", "area_percent_of_strongest": 34, "kinetic_energy_and_motion": "S 91%; stretches Sn–S"}, {"frequency_cm-1": 237, "symmetry": "B2", "area_percent_of_strongest": 13, "kinetic_energy_and_motion": "S 88%; stretches Sn–S"}], "optical_modes_by_where_symmetry_allows_them": {"Raman": "2A2", "Raman and infrared": "3A1 + B1 + 3B2"}, "mean_electronic_permittivity": 11.98}, "measured": ["Measured on SnS (Pnma): electronic permittivity 19 (single crystal, along b, 300 K, oscillator fit to polarised far-infrared reflectivity)."], "structure": {"cell": {"a": 3.977, "b": 11.472, "c": 4.328}, "sites": [["Sn", "4a", 0, 0.1212, 0], ["S", "4a", 0, 0.3451, 0.103]], "relaxed_in": "r²SCAN+rVV10", "starting_structure": "a calculated one from the Alexandria database"}, "ground_state": {"method": "r²SCAN+rVV10", "program": "dft", "energy_above_hull_meV_per_atom": 7, "magnetic_order": "none"}, "notes_on_the_results": {"notes": ["The line at 86 cm⁻¹ is 70% as strong as the strongest, so the calculation's error could make them change places.", "In the vibration at 186 cm⁻¹, with the largest move of an atom taken as 0.1 Å, the first-order changes of length include +0.01 to +0.08 Å for Sn–S (2.61 to 2.66 Å long, and changing most at 2.66).", "With a least direct gap of only 1.36 eV in r²SCAN+rVV10, the Raman strengths are rough, and in our test a gap of 1.2 eV gave ZnO the wrong strongest line. They grow fast as a gap narrows, so any error in the gap shows in them, and a laser of 2.33 eV that is near the real gap, or above it, gives other strengths, by resonance.", "Polar modes are given at their transverse frequencies, with only the Raman area that is scattered within about 15 cm⁻¹ of those. Their longitudinal and oblique waves scatter at other frequencies, up to 296 cm⁻¹, and are left out of the lines, the total and the shares.", "The remaining notes are on the crystal's structure and ground state.", "The crystal lies 7 meV per atom above another structure of this formula, a measured one (COD 8104281) in space group Pnma.", "At its size, the gap in r²SCAN+rVV10 is typically 20 to 40% too narrow, by our tests, and can be under half the real one."]}, "run_times": {"this_property": ["r²SCAN+rVV10 finite-difference Γ-point phonons with their ground state (4 atoms, 216 k-points): 17 s on 16 vCPUs (Intel Xeon).", "r²SCAN DFPT permittivity and Born charges with their ground state (4 atoms, 216 k-points, 675-point k-mesh for the density and further k-points of its own for the field's response): 37 s on 4 vCPUs (AMD EPYC).", "r²SCAN DFPT Raman tensors and χ⁽²⁾ with their ground state (4 atoms, 6×6×6 k-mesh, 2,352-point k-mesh for the density and further k-points of its own for the field's response): 4.0 min on 16 vCPUs (Intel Xeon).", "Together these used 72 vCPU-minutes."]}}